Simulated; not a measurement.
{"formula": "PrCu3Mn4O12", "space_group": "Im-3", "property": "orbital make-up of the electronic states", "method": {"name": "r²SCAN+U (U = 3 eV on Cu and 1.7 eV on Mn), with Löwdin's projections of the states", "program": "our DFT code", "known_error": "In our tests on eleven compounds of Cr to Ni, VASP's U, which acts on other orbitals than our DFT code's, gave the d states 1 to 9 points more of the valence edge, in one made the lowest empty state another band's, and moved the d states' centre up by up to 0.4 eV and the anion's p down by up to 0.6 in the five where those were compared, while another choice of orbitals often changes a share by 10 to 60% of itself."}, "notes": ["Our DFT code projects the states on free atoms' orbitals, made orthogonal by Löwdin's method, and our own script averages over energy, so counts and shares are approximate.", "A shell's centre is the mean energy of the middle 80% of its filled states, over all its element's atoms, and its marks are the means around their 10% and 90% points. Its count includes its share of the bonds, so a formally empty shell has one too.", "What a shell has below the lowest energy that is counted, as in the 2s bands of N, O and F, is left out, so its count can be short.", "Energies are from the Fermi level, and states are counted down to −12 eV. A shell may have gaps between its marks, so its centre is a mean and needn't be a level. Weight in a distant band can pull a mark far out, and the centre too.", "The U lowers the filled states of the shell that it acts on and raises the empty ones, so these figures depend on its size.", "Densities of states are of both spins, and are converged to about 5%, except beside narrow peaks and in dips. Those at the Fermi level are averaged over about 0.1 eV, so beside a steep edge they take in its tail.", "The rest of the states lies in shells that aren't named, such as most elements' outer s, or in no orbital, as between the atoms. Most metals' empty p shells aren't projected on, so their neighbours' counts and shares take in part of that weight.", "The d shell of Pr is wide enough to take in part of the neighbours' states, so its weight in the filled states and at the Fermi level can be too high.", "The remaining notes are on the crystal's structure and ground state.", "Pr is calculated as trivalent, with its 4f electrons held in the core, so their moment and levels are left out. Its PAW file is pslibrary's, regenerated with an added f projector that was set by agreement with VASP.", "r²SCAN+U can choose the wrong magnetic order, or give one to a crystal that really has none."], "caution": "The crystal's structure or ground state is in some doubt; see the notes after the results.", "values": {"filled_shells": {"Pr 5d": {"electrons_per_atom": 1.2, "centre_eV": -4.25, "lower_mark_eV": -7.0, "upper_mark_eV": -2.0}, "Cu 3d": {"electrons_per_atom": 9.2, "centre_eV": -4.15, "lower_mark_eV": -6.4, "upper_mark_eV": -2.4}, "Mn 3d": {"electrons_per_atom": 4.8, "centre_eV": -4.92, "lower_mark_eV": -6.9, "upper_mark_eV": -2.1}, "O 2p": {"electrons_per_atom": 5.0, "centre_eV": -4.05, "lower_mark_eV": -6.7, "upper_mark_eV": -1.7}}, "states_at_the_fermi_level_per_eV_per_atom": 0.15, "mean_states_per_eV_per_atom_in_ranges_from_the_fermi_level": {"−1.5 to 0 eV": 0.2, "−0.3 to 0 eV": 0.13, "0 to 0.3 eV": 0.19, "0 to 1.5 eV": 0.15}, "shares_at_the_fermi_level_percent": {"Mn 3d": 53, "O 2p": 32, "Cu 3d": 5, "the rest": 9}, "states_at_the_fermi_level_per_eV_per_atom_of_its_element": {"Pr 5d": 0.004, "Cu 3d": 0.05, "Mn 3d": 0.39, "O 2p": 0.079}}, "structure": {"cell": {"a": 7.309}, "sites": [["Pr", "2a", 0, 0, 0], ["Cu", "6b", 0, 0.5, 0.5], ["Mn", "8c", 0.25, 0.25, 0.25], ["O", "24g", 0, 0.1812, 0.301]], "relaxed_in": "r²SCAN+U (U = 3 eV on Cu and 1.7 eV on Mn)", "starting_structure": "a calculated one from the Materials Project"}, "ground_state": {"method": "r²SCAN+U", "program": "our DFT code", "energy_above_hull_meV_per_atom": 0, "magnetic_order_without_4f_moments": "ferrimagnetic"}, "notes_on_the_results": {"notes": ["Within 1.5 eV of the Fermi level the density of states, per eV and atom and averaged over about 0.1 eV, is highest (0.98) at the lower end of that range. Unaveraged, it is under 0.002, as in a gap or a very light band, from about −0.93 to −0.63 eV.", "The remaining notes are on the crystal's structure and ground state.", "The electrons with a U may settle in several states, and this is the lowest that a search found in this cell.", "The crystal comes out as a metal with its U, which suits insulators: a U favours moments, and an order of charges or orbitals that would open a gap can be missed."]}, "run_times": {"this_property": ["Our DFT code, r²SCAN+U single point with density of states (20 atoms, 7×7×7 k-mesh, 13×13×13 k-mesh for the density of states, spin-polarised): 38 s on 16 vCPUs (AMD EPYC)."]}}